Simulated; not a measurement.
{"property": "core-level binding energies and their shifts (XPS)", "surface": "bare amorphous Al₂O₃", "species": "The face's own top atoms, with nothing added.", "structure_from": "r²SCAN+rVV10 in our DFT code relaxed it.", "series": ["Core levels of bare Al₂O₃, changing its form and face", "Core levels of amorphous Al₂O₃, changing how the surface is ended"], "slab": "The slab was cut from a glass that the learned potential PET-MAD-S 1.6 quenched from the melt, and that r²SCAN+rVV10 relaxed to zero stress. Its lower part is held, and carries three split water molecules. That potential placed the water, and annealed the slab, and r²SCAN+rVV10 then chose among several forms. Here its cell has 36 Al, 57 O and 6 H in all, on 1.11 nm². This is one patch of 1.1 nm² of one glass, whose sites differ from each other and from other patches'.", "definition": "A binding energy is the energy that takes one electron out of that atom's core shell, with the other electrons relaxed and the nuclei held, as in the main line of an X-ray photoelectron spectrum (XPS). It counts from the clean face's vacuum level, with the substrate's own lines held where they are on the clean face, as spectra are aligned in practice. A measured spectrum counts from the sample's Fermi level, and so lies several eV lower, so it's the distances between the lines here, the substrate's included, that compare with one. A shift is this line less the other, so that a positive one is a higher binding energy. Its initial-state part is the change in the depth of the shell's Kohn–Sham level without a hole, and its final-state part is the rest, which is negative where the hole is better screened. Satellites, multiplets and vibrations are left out.", "method": "Plane-wave PAW DFT in VASP 6.6.1, in r²SCAN, HSE06 and PBEsol, all on that one structure, with a cutoff of 450 eV, real-space projectors, Gaussian smearing of 0.05 eV, the Γ point, and the Coulomb kernel cut off across the vacuum. The PAW files are Al_GW, O and H. Each energy is the difference of two self-consistent total energies, with and without the hole (ΔSCF). The hole is spherical and has no spin, and the rest of the core is frozen. The runs have no spin. The electron leaves the slab. Our own classical correction turns the thin slab, with a hole in every cell, into a thick solid with one hole. It treats the hole as a charge in a layered dielectric (after Komsa and Pasquarello, Phys. Rev. Lett. 110, 095505, 2013), whose permittivity is the slab's own answer to a field in r²SCAN. With a hole the bands' fillings are held, with few or no empty bands, so VASP's warnings of too few bands and of their order are expected. The energy is minimised until a step gains under 3 meV, or for at most 16 steps (twice, if those still gain over 30), in PBEsol from the ground state's orbitals, and then in each other functional from the last one's. That aims at the state which grows out of the ground state, though where the hole pulls an empty level down, electrons can drift into it. Charges are Bader's, from critic2, and count the hole's own. They're only a rough guide to a shift, since a hole makes its atom's basin swell, and the border between two atoms of one element moves easily. A bond here is a distance within about 0.4 Å of the sum of two covalent radii.", "scale": "The calculation gives only differences, so each functional is made to match one measured line of each element, which no shift depends on: O 1s at 539.9 eV in H2O gas (as given by Ozaki et al., 2016); Al 2p3/2 at 72.7 eV from the Fermi level in aluminium (as given by Preobrajenski et al., 2021), with HSE06 made to match r²SCAN on AlCl3 gas instead. ", "known_errors": "Our lab check was on OH, water and small molecules on oxides, half of them on TiO₂. r²SCAN missed 14 measured shifts between two lines of one element in one sample by 0.30 eV on average, or 11% of their mean size (HSE06 by 0.31 eV and PBEsol by 0.29 eV), and by 1.1 at most, and had the right sign in 14 of the 14 of 0.2 eV or more. It missed 4 distances between lines of unlike elements by 0.34 eV on average, or 0.16% (HSE06 by 0.26 eV and PBEsol by 0.53 eV), and by 0.5 at most. That met our own marks. The scale of Al is set in a metallic crystal, and carries over to other materials less well. On such scales r²SCAN's binding energies of gases were off from measurements by -0.1 to +0.1 eV for Sn, -1.2 to -0.3 eV for Ti, -1.1 to -0.3 eV for Cr, +0.3 to +0.4 eV for Fe and +0.2 to +0.9 eV for Co (at most 0.3%), and no other element was tested. A distance between such a line and another element's has that error too, and shifts between like compounds should be surer. On the molecules by which we chose the PAW files, r²SCAN's shifts differed on average from those of all-electron PySCF, whose whole core relaxes, by 0.03 eV for O (2%; 8 molecules; 0.05 eV in the final-state part alone) and 0.15 eV for Al (6%; 6 molecules; 0.09 eV in the final-state part alone). In tests on a few insulators and semiconductors, a line moved by 0.03 eV on average and 0.16 at most with the holes twice as far apart, at the same coverage (21 holes, in PBEsol); by 0.03 eV on average and 0.10 at most with a thicker slab (9 holes, in PBEsol); by 0.01 eV on average and 0.08 at most with a finer k-mesh (15 holes, in PBEsol); by 0.03 eV on average and 0.13 at most with a cutoff of 600 eV and exact projectors (9 holes, in r²SCAN). Between our thin slabs of one compound, the distance of the substrate's own lines from each other varies by up to about 0.4 eV (0.7 in SrTiO₃). A line also depends on its structure: bonds 0.02 Å shorter moved one molecule's Hf 4f by 0.22 eV.", "substrate": {"about": "Its own lines are of a hole on one atom near the clean slab's middle, which is only 4 Å under its outermost atoms, moved by their initial-state shifts to the mean of that element's atoms there.", "binding_energy_eV": {"Al 2p3/2": {"r²SCAN": 80.01, "HSE06": 79.96, "PBEsol": 79.77}, "O 1s": {"r²SCAN": 536.87, "HSE06": 536.83, "PBEsol": 536.89}}, "standard_deviation_of_those_atoms'_levels_in_r²SCAN_eV": {"Al": 0.31, "O": 0.49}, "electronic_permittivity_in_the_slab's_middle_in_r²SCAN": 2.8}, "lines": [{"line": "O 1s", "atom": "O1", "which_is": "O bonded to 3 Al", "atoms_like_it_with_itself": 1, "bond_lengths_ang": {"Al": [1.7, 1.81, 1.96]}, "height_over_the_clean_face's_outermost_heavy_atom_ang": -0.7, "binding_energy_eV": {"r²SCAN": 536.45, "HSE06": 536.41, "PBEsol": 536.54}, "shifts": [{"from": "the substrate's own line", "eV": {"r²SCAN": -0.42, "HSE06": -0.41, "PBEsol": -0.35}, "initial-state_part_in_r²SCAN_eV": -0.65, "final-state_part_in_r²SCAN_eV": 0.23}], "in_r²SCAN": {"bader_charge_without_and_with_the_hole_e": [-1.64, -0.92], "correction_for_the_hole's_images_already_included_eV": 2.61}}, {"line": "O 1s", "atom": "O2", "which_is": "O bonded to 3 Al", "atoms_like_it_with_itself": 8, "bond_lengths_ang": {"Al": [1.75, 1.76, 1.78]}, "height_over_the_clean_face's_outermost_heavy_atom_ang": -1.3, "binding_energy_eV": {"r²SCAN": 537.56, "HSE06": 537.52, "PBEsol": 537.56}, "shifts": [{"from": "the substrate's own line", "eV": {"r²SCAN": 0.69, "HSE06": 0.69, "PBEsol": 0.67}, "initial-state_part_in_r²SCAN_eV": 0.37, "final-state_part_in_r²SCAN_eV": 0.32}], "in_r²SCAN": {"bader_charge_without_and_with_the_hole_e": [-1.67, -0.94], "range_of_the_like_atoms'_initial-state_shifts_from_this_one_eV": [-0.42, 0.41], "correction_for_the_hole's_images_already_included_eV": 2.55}}, {"line": "Al 2p3/2", "atom": "Al3", "which_is": "Al bonded to 4 O", "atoms_like_it_with_itself": 9, "bond_lengths_ang": {"O": [1.7, 1.76, 1.78, 1.83]}, "height_over_the_clean_face's_outermost_heavy_atom_ang": -1.8, "binding_energy_eV": {"r²SCAN": 80.06, "HSE06": 80.01, "PBEsol": 79.87}, "shifts": [{"from": "the substrate's own line", "eV": {"r²SCAN": 0.04, "HSE06": 0.05, "PBEsol": 0.1}, "initial-state_part_in_r²SCAN_eV": -0.27, "final-state_part_in_r²SCAN_eV": 0.31}], "in_r²SCAN": {"bader_charge_without_and_with_the_hole_e": [2.48, 2.96], "range_of_the_like_atoms'_initial-state_shifts_from_this_one_eV": [-0.4, 0.65], "correction_for_the_hole's_images_already_included_eV": 2.5}}, {"line": "O 1s", "atom": "O4", "which_is": "O bonded to 2 Al", "atoms_like_it_with_itself": 4, "bond_lengths_ang": {"Al": [1.69, 1.7]}, "height_over_the_clean_face's_outermost_heavy_atom_ang": -1.2, "binding_energy_eV": {"r²SCAN": 535.84, "HSE06": 535.77, "PBEsol": 535.91}, "shifts": [{"from": "the substrate's own line", "eV": {"r²SCAN": -1.03, "HSE06": -1.05, "PBEsol": -0.98}, "initial-state_part_in_r²SCAN_eV": -1.14, "final-state_part_in_r²SCAN_eV": 0.11}], "in_r²SCAN": {"bader_charge_without_and_with_the_hole_e": [-1.62, -0.88], "range_of_the_like_atoms'_initial-state_shifts_from_this_one_eV": [-0.39, 0.36], "correction_for_the_hole's_images_already_included_eV": 2.54}}, {"line": "O 1s", "atom": "O5", "which_is": "O bonded to 2 Al", "atoms_like_it_with_itself": 1, "bond_lengths_ang": {"Al": [1.68, 1.69]}, "height_over_the_clean_face's_outermost_heavy_atom_ang": -0.9, "binding_energy_eV": {"r²SCAN": 536.95, "HSE06": 536.91, "PBEsol": 536.98}, "shifts": [{"from": "the substrate's own line", "eV": {"r²SCAN": 0.08, "HSE06": 0.09, "PBEsol": 0.09}, "initial-state_part_in_r²SCAN_eV": -0.03, "final-state_part_in_r²SCAN_eV": 0.11}], "in_r²SCAN": {"bader_charge_without_and_with_the_hole_e": [-1.62, -0.88], "correction_for_the_hole's_images_already_included_eV": 2.56}}, {"line": "Al 2p3/2", "atom": "Al6", "which_is": "Al bonded to 5 O", "atoms_like_it_with_itself": 1, "bond_lengths_ang": {"O": [1.77, 1.81, 1.84, 1.88, 1.97]}, "height_over_the_clean_face's_outermost_heavy_atom_ang": -0.9, "binding_energy_eV": {"r²SCAN": 79.8, "HSE06": 79.75, "PBEsol": 79.6}, "shifts": [{"from": "the substrate's own line", "eV": {"r²SCAN": -0.22, "HSE06": -0.22, "PBEsol": -0.17}, "initial-state_part_in_r²SCAN_eV": -0.47, "final-state_part_in_r²SCAN_eV": 0.25}], "in_r²SCAN": {"bader_charge_without_and_with_the_hole_e": [2.51, 2.97], "correction_for_the_hole's_images_already_included_eV": 2.58}}, {"line": "Al 2p3/2", "atom": "Al7", "which_is": "Al bonded to 5 O", "atoms_like_it_with_itself": 1, "bond_lengths_ang": {"O": [1.78, 1.84, 1.86, 1.9, 1.96]}, "height_over_the_clean_face's_outermost_heavy_atom_ang": -2.2, "binding_energy_eV": {"r²SCAN": 80.39, "HSE06": 80.34, "PBEsol": 80.13}, "shifts": [{"from": "the substrate's own line", "eV": {"r²SCAN": 0.37, "HSE06": 0.38, "PBEsol": 0.36}, "initial-state_part_in_r²SCAN_eV": 0.31, "final-state_part_in_r²SCAN_eV": 0.06}], "in_r²SCAN": {"bader_charge_without_and_with_the_hole_e": [2.49, 2.93], "correction_for_the_hole's_images_already_included_eV": 2.49}}, {"line": "Al 2p3/2", "atom": "Al8", "which_is": "Al bonded to 3 O", "atoms_like_it_with_itself": 1, "bond_lengths_ang": {"O": [1.67, 1.68, 1.76]}, "height_over_the_clean_face's_outermost_heavy_atom_ang": -0.5, "binding_energy_eV": {"r²SCAN": 79.98, "HSE06": 79.98, "PBEsol": 79.82}, "shifts": [{"from": "the substrate's own line", "eV": {"r²SCAN": -0.04, "HSE06": 0.02, "PBEsol": 0.05}, "initial-state_part_in_r²SCAN_eV": -0.52, "final-state_part_in_r²SCAN_eV": 0.48}], "in_r²SCAN": {"bader_charge_without_and_with_the_hole_e": [2.44, 2.86], "correction_for_the_hole's_images_already_included_eV": 2.65}}], "agreement_of_the_functionals": {"shifts_whose_sign_they_agree_on": 5, "shifts_whose_sign_they_disagree_on": 0, "other_shifts_within_0.1_eV_of_zero_in_one_or_more": 3, "their_mean_span": "0.05 eV, or 14% of the shifts' mean size"}, "structure": {"about": "In Å, with z along the outward normal. The atoms with lines are numbered, and the slab's nearest atoms follow.", "cell_ang": [[10.363, 0.0, 0.0], [-0.074, 10.699, 0.0], [0.0, 0.0, 21.0]], "atoms": ["O1 0.00 0.00 0.00", "O2 2.37 1.35 -0.61", "Al3 -3.84 -4.19 -1.07", "O4 4.63 -0.37 -0.55", "O5 0.01 -3.28 -0.24", "Al6 -0.98 1.50 -0.25", "Al7 1.18 0.39 -1.52", "Al8 1.65 2.75 0.19", "O 0.07 2.57 0.69", "O 2.85 3.92 0.12", "Al -0.82 -4.31 -1.27", "Al 0.04 -1.61 -0.53", "Al 4.06 1.15 -1.01", "Al 5.17 -1.61 -1.57", "O -5.19 -5.01 -0.44", "O -2.34 -5.07 -0.81", "O -3.69 -2.43 -0.88", "O -4.21 -4.39 -2.85", "O -0.16 1.61 -1.90", "O 1.68 -1.35 -1.21", "O -2.25 2.84 -0.54", "O 1.44 0.38 -3.41", "O -2.61 0.42 -0.48", "O -1.11 -1.44 -1.99", "Al 0.24 1.79 -3.63", "O 6.25 -0.75 -2.70", "Al -3.57 1.82 -1.03", "O 4.13 1.39 -2.78", "Al -6.09 -4.57 -2.71", "Al 2.27 -2.86 -1.87", "O -5.17 2.47 -0.50", "O 1.79 3.12 -2.87"]}, "run_times": ["the ground state of a slab in VASP, in PBEsol and then r²SCAN and then HSE06, with its answer to a field (99 atoms): 916 s on 16 vCPUs (Intel Xeon).", "a core hole of a slab in VASP, in PBEsol and then r²SCAN and then HSE06, 10 runs (99 atoms): 301 to 654 s each on 16 vCPUs (AMD EPYC, Intel Xeon)."]}